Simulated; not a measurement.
{"formula": "C16H12MnN8", "space_group": "C2/c", "property": "magnetocrystalline anisotropy and orbital moments", "method": {"name": "r²SCAN with spin–orbit coupling, in the projected form, by second variation, without the spins' canting", "program": "dft", "known_error": "On insulators with first-row d³ or high-spin d⁵ ions in our tests, it missed the measured anisotropy by up to 0.35 meV per magnetic atom. On eight of those in the DFT code, second variation missed by up to 0.13 meV, which was half of that crystal's measured value, and gave the wrong sign for one with a tiny anisotropy. r²SCAN has no unique form for spins that can tilt. On 60 random magnets with small cells, in the DFT code but with older PAW data and coarser k-meshes, the spin–orbit part in its multicollinear form, which we trust less, differed from the projected form's by a median of 21%, and had the other sign for 6."}, "notes": ["These values belong to the calculated collinear order, which may well not be the real one, and another order would have others.", "The anisotropy is for 0 K, and includes the dipolar energy.", "The remaining notes are on the crystal's structure and ground state.", "Without a U, the gap in r²SCAN+rVV10 of a compound with moments on an open d shell can be several times too narrow.", "r²SCAN+rVV10 can choose the wrong magnetic order, or give one to a crystal that really has none."], "caution": "Some of these results are doubtful; see the notes after them.", "structure": {"cell": {"a": 16.595, "b": 9.605, "c": 11.825, "beta": 119.59}, "sites": [["Mn", "4c", 0.25, 0.25, 0], ["C", "8f", 0.044, 0.1622, 0.9503], ["C", "8f", 0.0516, 0.1529, 0.2707], ["C", "8f", 0.104, 0.282, 0.3395], ["C", "8f", 0.0847, 0.3592, 0.4232], ["C", "8f", 0.1098, 0.1744, 0.6998], ["C", "8f", 0.1346, 0.4792, 0.4799], ["C", "8f", 0.1752, 0.3303, 0.3195], ["C", "8f", 0.2206, 0.4527, 0.378], ["N", "8f", 0.0407, 0.1229, 0.5971], ["N", "8f", 0.123, 0.1905, 1.0033], ["N", "8f", 0.178, 0.2119, 0.791], ["N", "8f", 0.2006, 0.4721, 0.9564], ["H", "8f", 0.0612, 0.1354, 0.187], ["H", "8f", 0.0301, 0.328, 0.4429], ["H", "8f", 0.0842, 0.0634, 0.3351], ["H", "8f", 0.1209, 0.5412, 0.5452], ["H", "8f", 0.194, 0.2749, 0.256], ["H", "8f", 0.2742, 0.5053, 0.8606]], "relaxed_in": "r²SCAN+rVV10", "starting_structure": "a measured one from the Crystallography Open Database"}, "values": {"anisotropy_constant_MJ_per_m3": 0.0029, "anisotropy_energy_meV_per_magnetic_atom": 0.0074, "easy_axis": "[−0.46 0 1]", "hard_axis": "[0.82 0 1]", "direction_is_clear_of_the_known_error": false}, "ground_state": {"method": "r²SCAN+rVV10", "program": "dft", "energy_above_hull_meV_per_atom": 234, "magnetic_order": "antiferromagnetic"}, "notes_on_the_results": {"notes": ["In the calculated order, spins are opposed in all of the Mn–Mn pairs at 7.44 Å and in all at 7.62 Å. The real crystal's pattern can be another.", "Spin–orbit coupling is added to the collinear state by second variation. In r²SCAN the spin moments within atomic spheres are Mn ±4.19 μB. Without spin–orbit coupling, and on a rough k-mesh, the gap is about 2.2 eV.", "The easiest direction comes out as [−0.46 0 1]. Spins along b cost 0.0074 meV per magnetic atom more, and along [0.82 0 1], the hardest, 0.0275. The barrier between the first two is K = 0.0029 MJ/m³. K is less than semilocal functionals usually miss by in an insulator, so which direction is easier isn't settled.", "In meV per magnetic atom, the energy along b less that along [−0.46 0 1] is made of +0.0087 from spin–orbit coupling in second variation and −0.0013 from the dipolar fields between the atoms (without a sample's shape). Half the change in each element's spin–orbit energy is Mn +0.0104, C −0.0006, N −0.0012, H +0.0000. That splits what two elements cause together equally between them, and would add up to the first part if second order were exact.", "Orbital moments projected on orthogonalised (Löwdin) atomic orbitals are all under 0.002 μB.", "The dipolar part is summed over the spin density of the run without spin–orbit coupling. It leaves out each atom's field on itself, taking an atom to be all the points that lie nearest to it. With touching spheres as the atoms, it would be −0.0032 meV per magnetic atom, in place of −0.0013.", "In its projected form, r²SCAN sees the spin density only along the direction that is being tested, so a tilt of the spins away from that direction has no exchange field. Symmetry lets the spins cant when they lie along some of these directions. The projected form leaves out the energy of that canting, which can exceed the whole anisotropy, and reverse its sign. Second variation in the multicollinear form, which includes canting but can also give an ion a false anisotropy, above all one of spin ½, would make the whole energy along b less that along [−0.46 0 1] −0.0057 meV per magnetic atom, in place of +0.0074, and b the easiest direction.", "The finest k-mesh has 128 points, with a smearing of 0.05 eV. The directions are compared by their free energies at that smearing. The PAW data and the cutoff, of 561 eV, are the defaults of the DFT code.", "The remaining notes are on the crystal's structure and ground state.", "The crystal's relaxation moved far from the starting structure.", "Its volume ends 8% smaller and its cell's c ends 10% shorter than in the measured structure from which it began. The calculation leaves out thermal and zero-point expansion."]}, "run_times": {"this_property": ["r²SCAN single point (74 atoms, 16 k-points, spin-polarised): 29 s on 8 vCPUs (Intel Xeon).", "NumPy and SciPy, dipolar sum over the spin density: 71 s on 8 vCPUs (Intel Xeon).", "r²SCAN single point with force-theorem magnetic anisotropy, continued from the converged state, 3 runs (74 atoms, 16 k-points, spin-polarised): from 95 s to 6.7 min (128-point k-mesh for the non-self-consistent bands) on 8 vCPUs (Intel Xeon), summing to 13 min.", "Together these used 2.0 vCPU-hours."]}}